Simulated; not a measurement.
{"material": "amorphous In₄₁Sn₃₂Zn₂₇ oxide", "family": "amorphous oxide semiconductors", "design": {"base": "In", "second": "Zn", "second_percent": 27, "third": "Sn", "third_percent": 32, "fourth": null, "fourth_percent": 0}, "nominal_atomic_percent": {"In": 16.24, "O": 60.4, "Sn": 12.67, "Zn": 10.69}, "method": "The learned potential PET-MAD-S 1.6 cooled 6 melts of about 98 atoms (starting temperature 3500 to 3800 K) at 77 to 85 K/ps, with its pressure corrected to DFT's, to 45% of their starting temperature, and then to 300 K in a few ps. r²SCAN+rVV10 then relaxed each glass's atoms and volume at 0 K. Springs kept the hot anions from pairing. So fast a quench leaves more disorder than a real glass has, and the composition may really crystallise or unmix. VASP then calculated the cells in r²SCAN+rVV10 at one k-point, without spin. A cell counts as relaxed if no force is over 0.15 eV/Å. A learned potential proposes how the ions follow a strain or a field, and directions in which it slides are pinned. That can leave one cell's modulus a fifth too high. The moduli are Voigt's averages, an upper bound. Neighbours are counted within 1.32 times the cation's usual distance to its three nearest anions, and their means are over the cations. The mean bond length averages each kind of bond's median. The formation energy is from the elements' crystals and molecules, whose runs had their own cutoff and k-meshes, with no correction. The electrons' responses are plain r²SCAN's. ε∞ is from our DFT code, by perturbation theory on a 3×3×3 mesh, with the cells as VASP had relaxed them. The ions' part of κ is VASP's, with Born charges from a finite field at one k-point. The spectrum is VASP's, of independent electrons on a 3×3×3 mesh, with the empty bands raised by HSE06's shift. Tauc's line is fitted where α is 30,000 to 200,000 per cm, and no gap is given where it ends well below the cells' lowest transitions. The index is at 633 nm, from our DFT code's ε∞, with that spectrum's dispersion.", "check_against_measurements": {"summary": "Against measurements on dense films and bulk glasses of oxides and oxynitrides, this method's mean error, and its root-mean-square error in a change, were: density 1% low and 5% (45 cases); Young's modulus 18% low and 21% (29 cases); index 1% high and 3% (34 cases); dielectric constant κ 3% low and 37% (76 cases); Tauc gap 13% low and 23% (31 cases, and 1 with no value). Over amorphous materials of all sorts, they were 1% high and 2% for 50 bond lengths, and 1% high and 13% for 53 coordination numbers. No formation energy or thermal conductivity was compared. Those cases had ε∞ from VASP's finite field at one k-point, so the index and κ with our DFT code's ε∞ haven't been compared with measurements.", "properties": {"density": {"bar": "met", "least_change_taken_as_resolved": "12%"}, "Young's modulus": {"bar": "missed, with an error in a change of 21% (23% among films), against a bar of 11% and 64% for predicting no change", "least_change_taken_as_resolved": "26%"}, "refractive index": {"bar": "missed, with an error in a change of 4.1% among films, against a bar of 3.5% and 19% for predicting no change", "least_change_taken_as_resolved": "7%"}, "dielectric constant κ": {"bar": "missed, with an error in a change of 37% (45% among films), against a bar of 15% and 90% for predicting no change", "least_change_taken_as_resolved": "57%"}, "mean bond length": {"bar": "missed, with an error in a change of 2.7% among films, against a bar of 2% and 22% for predicting no change", "least_change_taken_as_resolved": "4%"}, "mean coordination number": {"bar": "missed, with an error in a change of 13% (15% among films), against a bar of 10% and 69% for predicting no change", "least_change_taken_as_resolved": "17%"}}}, "density_g_per_cm3": {"mean": 6.527, "standard_error": 0.027, "cells": 6}, "youngs_modulus_gpa": {"mean": 114.717, "standard_error": 2.247, "cells": 6}, "refractive_index": {"mean": 2.167, "standard_error": 0.002, "cells": 4}, "static_dielectric_constant": {"mean": 15.733, "standard_error": 0.69, "cells": 4}, "mean_coordination": {"mean": 5.355, "standard_error": 0.035, "cells": 6}, "mean_bond_length_angstrom": {"mean": 2.093, "standard_error": 0.004, "cells": 6}, "formation_energy_ev_per_atom": {"mean": -1.727, "standard_error": 0.004, "cells": 6}, "reuss_lower_bound_on_youngs_modulus_gpa": 109.064, "neighbours": {"In": {"O": {"number": 5.625, "median_distance_angstrom": 2.158}}, "O": {"In": {"number": 1.513, "median_distance_angstrom": 2.158}, "Sn": {"number": 1.221, "median_distance_angstrom": 2.069}, "Zn": {"number": 0.776, "median_distance_angstrom": 2.003}}, "Sn": {"O": {"number": 5.813, "median_distance_angstrom": 2.069}}, "Zn": {"O": {"number": 4.397, "median_distance_angstrom": 2.003}}}, "notes_on_the_results": {"remarks": ["HSE06's highest filled and lowest empty levels at Γ, which may be a defect's, lie 2.16, 2.09, 2.25, 2.18 eV apart in the cells. It puts the six levels on each side of the gap 1.15 eV further apart, on average, than r²SCAN does.", "No Tauc gap is given, since the fitted line ends below the cells' lowest transitions.", "The cells' own indices are 2.169, 2.166, 2.161, 2.171, and those cells' mean density is 6.509 g/cm³."]}, "run_times": ["r²SCAN response to a field in our DFT code, 4 runs (96 to 101 atoms): 27 to 29 s each on one H100."]}